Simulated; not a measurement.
{"formula": "Ra2Ag5AmS6", "space_group": "C2/m", "property": "magnetic ground state among collinear orders", "method": {"name": "r²SCAN", "program": "dft", "known_error": "On compounds of Ce, Yb and the actinides in our tests, it told rightly whether a magnet has a net moment or is an antiferromagnet in 29 of 41, and gave moments to 30 of 43 that have no magnetic order."}, "notes": ["The moments are spins alone, and a site's is that within a sphere whose radius is about 0.4 of its atom's shortest bond.", "A label such as S1 counts that element's sites, in the structure's order.", "The values with spin–orbit coupling rest on a further run, with no atom moved and the spins started along c. All the others leave it out.", "The polarisation is averaged over about 0.1 eV.", "Nearly all the compounds of Am and Ra from which the hull is built are copies of like elements' compounds, so a missing competing phase is likelier than usual.", "A partly filled 5f shell has several states in r²SCAN, and a calculation can end in one that is up to 0.1 eV per atom above the lowest, with another gap and another ranking of the magnetic orders. In our tests against measurement, r²SCAN bound trivalent americium too weakly, by about 0.8 eV for each Am atom, and tetravalent by 0.4. So it can make americium divalent where it really isn't.", "The moments on americium are the spins alone, without the orbital moment. In trivalent americium, the usual kind, the orbital moment cancels the spin, so americium may really have no moment.", "r²SCAN can give a metal moments that are too large, or that the real one lacks, and can choose the wrong order."], "caution": "Some of these results are doubtful; see the notes after them.", "structure": {"cell": {"a": 14.161, "b": 4.297, "c": 11.183, "beta": 93.64}, "sites": [["Ag", "2a", 0, 0, 0], ["Ag", "4i", 0.0227, 0, 0.254], ["Ag", "4i", 0.3613, 0, 0.0394], ["Ra", "4i", 0.2506, 0, 0.7102], ["Am", "2d", 0, 0.5, 0.5], ["S", "4i", 0.1256, 0, 0.4529], ["S", "4i", 0.158, 0, 0.092], ["S", "4i", 0.4199, 0, 0.2613]], "relaxed_in": "r²SCAN", "starting_structure": "a guess, made by putting other elements into another crystal's structure, with its cell estimated from like compounds, by learned potentials and a fit to DFT's volumes"}, "values": {"magnetic_order": "ferromagnetic", "kind_of_order_is_decided_in_this_method": false, "net_moment_μB_per_formula_unit": 6.0, "magnetisation_T": 0.21, "site_moments_μB": {"Am": 5.9, "S1": -0.06, "S3": -0.03}, "spin_polarisation_at_fermi_level_percent": 100, "whole_band_gap_of_the_insulating_spin_eV": 1.79, "with_spin_orbit": {"sizes_of_spin_moments_μB": {"Am": 5.69}, "net_spin_moment_μB_per_formula_unit": 5.84}, "without_it_on_the_same_k_points": {"sizes_of_spin_moments_μB": {"Am": 5.9}, "net_spin_moment_μB_per_formula_unit": 6.0}, "list_of_orders": [{"order": "parallel spins", "energy_meV_per_magnetic_atom": 0}, {"order": "spins opposed in none of the Am–Am pairs at 4.30 Å, none at 7.40 Å and all at 11.18 Å", "energy_meV_per_magnetic_atom": 0.7}, {"order": "spins opposed in none of the Am–Am pairs at 4.30 Å, all at 7.40 Å and none at 11.18 Å", "energy_meV_per_magnetic_atom": 2.9}, {"order": "spins opposed in none of the Am–Am pairs at 4.30 Å, all at 7.40 Å and all at 11.18 Å", "energy_meV_per_magnetic_atom": 4.3}, {"order": "spins opposed in all of the Am–Am pairs at 4.30 Å, half at 7.40 Å and none at 11.18 Å", "energy_meV_per_magnetic_atom": 10.7}]}, "ground_state": {"method": "r²SCAN", "program": "dft", "energy_above_hull_meV_per_atom": 0}, "notes_on_the_results": {"notes": ["By their coarse meshes of k-points, the list's energies can be several meV off.", "The magnetic order is undecided, since the lowest states are too close to rank with confidence. One of them has opposed spins and no net moment, and the values are for another.", "This is the lowest state found from seven collinear starts. The list's distances and energies, per Am, are from rougher runs with fewer k-points, on the structure relaxed from parallel spins. With the full k-points, and relaxed only where that promised a gain, the best other state lies 1.1 meV per Am higher. The list leaves out further states, from +11.1 up.", "It is a half-metal, with its gap in the minority spin. r²SCAN puts the filled 5f levels of americium too high and the empty ones too low, which can close a gap, and then makes its magnetic order and spin polarisation unreliable.", "The ground state's bands, in r²SCAN, touch or overlap only slightly, and that functional can close a real gap."]}}